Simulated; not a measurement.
{"formula": "RbTl2NbBr8", "space_group": "P2/m", "property": "orbital make-up of the electronic states", "method": {"name": "r²SCAN+rVV10, with Löwdin's projections of the states", "program": "our DFT code", "known_error": "In our tests on 61 crystals, our DFT code and VASP agreed within 0.05 eV on a centre and 1 point on a share nine times in ten, but another choice of orbitals often changes a share by 10 to 60% of itself, and typically moves a centre by 0.1 eV, or by 0.3 for an early metal's d and 0.7 for a metal's p."}, "notes": ["Our DFT code projects the states on free atoms' orbitals, made orthogonal by Löwdin's method, and our own script averages over energy, so counts and shares are approximate.", "A shell's centre is the mean energy of the middle 80% of its filled states, over all its element's atoms, and its marks are the means around their 10% and 90% points. Its count includes its share of the bonds, so a formally empty shell has one too.", "Energies are from the valence-band top, and states are counted down to −17 eV. A shell may have gaps between its marks, so its centre is a mean and needn't be a level. Weight in a distant band can pull a mark far out, and the centre too.", "The shares of the highest filled and the lowest empty state are means over any states that are degenerate with them. Those within 0.3 eV can differ, since a flatter band nearby can outweigh that state.", "The rest of the states lies in shells that aren't named, such as most elements' outer s, or in no orbital, as between the atoms. Most metals' empty p shells aren't projected on, so their neighbours' counts and shares take in part of that weight.", "These states are calculated without spin–orbit coupling, which would split Br 4p, Rb 4p and Tl 6p."], "caution": "The crystal's structure or ground state is in some doubt; see the notes after the results.", "structure": {"cell": {"a": 6.199, "b": 9.725, "c": 7.587, "beta": 114.48}, "sites": [["Rb", "1a", 0, 0, 0], ["Tl", "2k", 0, 0.2317, 0.5], ["Nb", "1b", 0, 0.5, 0], ["Br", "2m", 0.3283, 0, 0.7207], ["Br", "2n", 0.2275, 0.5, 0.7937], ["Br", "4o", 0.271, 0.3143, 0.2174]], "relaxed_in": "r²SCAN+rVV10", "starting_structure": "a calculated one from the Alexandria database"}, "values": {"filled_shells": {"Rb 4p": {"electrons_per_atom": 6.0, "centre_eV": -10.18, "lower_mark_eV": -10.3, "upper_mark_eV": -10.1}, "Tl 6s": {"electrons_per_atom": 1.9, "centre_eV": -3.83, "lower_mark_eV": -5.2, "upper_mark_eV": -0.4}, "Tl 6p": {"electrons_per_atom": 0.9, "centre_eV": null, "lower_mark_eV": null, "upper_mark_eV": -0.9}, "Nb 4d": {"electrons_per_atom": 3.6, "centre_eV": null, "lower_mark_eV": null, "upper_mark_eV": -1.8}, "Br 4p": {"electrons_per_atom": 5.3, "centre_eV": -2.39, "lower_mark_eV": -4.3, "upper_mark_eV": -1.0}}, "shares_within_0.3_eV_of_the_valence_band_top_percent": {"Br 4p": 68, "Tl 6s": 24, "Nb 4d": 4, "Tl 6p": 3, "the rest": 1}, "shares_within_0.3_eV_of_the_conduction_band_bottom_percent": {"Nb 4d": 68, "Br 4p": 26, "Tl 6p": 2, "Tl 6s": 1, "the rest": 3}, "shares_of_the_highest_filled_state_percent": {"Br 4p": 71, "Tl 6s": 27, "Tl 6p": 1, "the rest": 1}, "shares_of_the_lowest_empty_state_percent": {"Nb 4d": 73, "Br 4p": 20, "Tl 6p": 6, "the rest": 2}}, "ground_state": {"method": "r²SCAN+rVV10", "program": "our DFT code", "energy_above_hull_meV_per_atom": 68, "magnetic_order": "none"}, "notes_on_the_results": {"notes": ["Part of Tl 6p lies far down, among the s bands, which pull its lower mark down to −14.6 eV, and can pull its centre too, which comes out at −4.50 eV, so neither is given as a value.", "Part of Nb 4d lies far down, among the s bands, which pull its lower mark down to −9.7 eV, and can pull its centre too, which comes out at −3.94 eV, so neither is given as a value.", "The highest energy at which Rb 4p holds most of the states is −10.05 eV, and the next band begins 4.70 eV above that.", "The remaining notes are on the crystal's structure and ground state.", "The crystal's strongest bonds, judged by their lengths, formed layers before its relaxation, and now form a three-dimensional network.", "At its size, the gap in r²SCAN+rVV10 is typically 20 to 40% too narrow, by our tests, and can be under half the real one."]}, "run_times": {"this_property": ["Our DFT code, r²SCAN+rVV10 single point with density of states (12 atoms, 75 k-points, 480-point k-mesh for the density of states): 32 s on 16 vCPUs (Intel Xeon)."]}}